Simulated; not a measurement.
{"film": "amorphous In–Ga–Zn oxide (In:Ga:Zn = 2:2:1)", "defect": "one N in place of an O", "series": "N atoms in place of O in amorphous In–Ga–Zn oxide (In:Ga:Zn = 2:2:1), from site to site", "method": "Plane-wave PAW DFT in our DFT code, at the one k-point (¼, ¼, ¼) and at the film's own fixed lattice. r²SCAN found the structures, with the middle of a smooth cutoff at 330 eV in the searches and then at 540 eV. HSE06, DD-PBE0 and HISS are single points at those structures, at 510 eV. DD-PBE0 has 1/ε∞ = 0.278 of exact exchange, by the film's calculated ε∞, and HISS is a double range-separated hybrid. An even number of electrons was relaxed without spin, and then tested for a lower magnetic state in r²SCAN, but not in the hybrids. \"HSE06, relaxed\" is no single point, but has each structure converged again in HSE06. At each charge DFT relaxed starting structures about the site. Where a first round of those gave a form of the wanted sort, with an even number of electrons, a learned potential proposed more. The lowest form of that sort was taken, which needn't be the lowest in the cell. Where hops were searched, it then settled, step by step, into any lower minimum that it reaches with its charge kept, either over less than 0.2 eV or, if that minimum is no hop away, by a way no higher than its lowest hop. The film wasn't annealed about it. At −1 it's the ion N³⁻ at the chosen O's site, or within 2.5 Å of it. At 0 that N has one hole, and at +1 it's bonded to a neighbouring O, wherever the two then lie. A lone N with two holes, or one that is bonded to several O, wasn't searched. A single hole counts as trapped if two atoms have at least 0.45 of its spin in r²SCAN, by Hirshfeld's moments. r²SCAN tends to spread a hole, and to distort the film too little about it. It may find none where a hybrid would, and the hybrids' single points may bind one too weakly. That, or a missed form, would make the correlation energy U too low. A formation energy has the Fermi level at the same method's conduction edge, counts N from ½N₂ and O from ½O₂ at rest, and has Kumagai and Oba's correction for a charge's images. A level (q/q′) is the Fermi level at which those charges' lowest forms tie. Unless they say otherwise, levels are counted from the same method's conduction edge in the perfect cell, with its atoms at rest, so a positive one is in the band. The valence edge is that cell's highest filled level, and a level under it means that the holes would rather be in the band. Two charges' forms may lie at different places, and what is calculated from both then includes the energy of that move. The edges are from a 2×2×2 mesh through Γ. Electrons that spread over more than a quarter of the atoms are the band's, and give no value. Atoms' charges and spins, lengths and harmonic wavenumbers are r²SCAN's, the last with all but the defect's own atoms held. A free energy adds the ideal gases, those atoms' modes and an O₂'s spin states, less the chosen O's three modes for each O of the film that those atoms include or replace, and no other change in the film's vibrations or edges. To see whether the glass itself had relaxed, each of r²SCAN's forms was undone and relaxed, which can miss a gain. A form one hop away wasn't, and may include one. It's the end of a hop that was recorded, and others may end lower. In, Ga and Zn count as bonded to O, F or N within 2.65, 2.35 and 2.5 Å, and to Cl within 0.35 more. Two anions are bonded within 2.1 Å, or 2.3 with Cl. A metal's count of O leaves out an added O₂. Its bond to O is broken or made if it passes that length by 0.15 Å on both sides. Coordinates are in Å from the middle of the defect's anions, or from the O that has most of a lone hole, as are a form's distances to the chosen site and to other forms. The film's change leaves out any atom that is added or taken out, with its bonds.", "film's_making": "The film is modelled by 8 cubic, periodic and stoichiometric cells of 168 atoms, with no surface and no hydrogen of their own. A learned potential cooled each from a melt, at 10 K/ps from 1,900 to 700 K, at no pressure. r²SCAN relaxed the cells to zero pressure, though a cube keeps a shear stress of about 1 GPa, and aged them: it put a vacancy (neutral, and +2) or a proton at each O, or a hydride beside each metal atom, relaxed, undid that and relaxed again, and kept any form that was over 0.04 eV lower with no O–O or metal–metal bond. A wider search can still find lower ones. A sputtered or ALD film isn't made so, and its structure may differ.", "known_errors": "At 30 sites of ten such defects in three compositions, r²SCAN's search was repeated with up to twice the starts and other random shakes. Of their 55 forms, 51 kept their energy within 0.05 eV. The other four differed by 0.3 to 0.5 eV (20 to 35% of r²SCAN's mean gap), two each way, so a search can miss a lower form. In cells four times as large, relaxed again in r²SCAN at the lower cutoff and with no new search, 55 formation energies moved by 0.13 eV, and 39 levels by 0.12 (root mean squares; both about 9% of that gap). Those of charged added O, of two holes and of two trapped electrons moved by up to 0.5. At the same structures, 16 r²SCAN levels differed in VASP by 0.04 eV, and 47 formation energies by 0.08 (root mean squares; 3 and 6% of that gap). From each method's conduction edge, 27 two-electron levels of added O, and of N, F or Cl in an O's place, lay on average 0.60 eV higher in r²SCAN than in the RPA with G₀W₀'s edge, and 0.42 higher in HSE06 (20 and 14% of G₀W₀'s gap). DD-PBE0's and HISS's differed from the RPA's by 2 and 4% of it (root mean squares).", "lab_check": "No energy or level of this defect in an amorphous film was compared with a measurement, so those and their trends with composition are unchecked. In crystals, the enthalpies of making Zn₃N₂, GaN and InN from their metals' oxides and N₂, with O₂ given off, were compared with measured ones, at 298 K and with r²SCAN's harmonic modes. HSE06's were 8% too low (0.39 eV for each N; a root mean square), which misses our bar of 0.2 eV, DD-PBE0's 8%, r²SCAN's 6% and HISS's 3%. HSE06's changes between metals were off by 22% of the measured changes, within our bar of 50%. In crystalline ZnO, the (0/−1) level's depth under the conduction edge was compared with a measured optical threshold. HSE06's was 45% too shallow (0.95 eV), which misses our bar of 0.3 eV, r²SCAN's 72%, DD-PBE0's 30% and HISS's 27%, though a threshold can overstate a level's depth. There HSE06 puts most of the neutral form's hole on N, as is observed. The level's change between oxides is unchecked. HSE06's gap of amorphous InGaZnO₄ is 21% under measured ones, and DD-PBE0's and HISS's are 8 to 9% over.", "cell": {"atoms": "In28 Ga28 Zn14 O98", "side_Å": 12.92, "film's_density_g/cm³": 5.88}, "site": "cell 1, site 134 (In3Zn), an O that was chosen at random, apart from its cell's others", "that_O_in_the_perfect_film": {"its_metals_(and_how_many_O_each_has)": "Zn at 1.91 Å (4 O), In at 2.14 Å (6 O), In at 2.18 Å (5 O), In at 2.25 Å (6 O)", "Bader_charge_e": -1.29, "electron's_potential_energy_over_the_mean_at_O_eV": 0.37, "atoms_within_3.5_Å_of_it_xyz": "O 0.00 0.00 0.00; Zn 1.38 0.13 1.32; In -0.10 -2.13 -0.15; In -1.81 1.13 0.44; In 0.76 1.72 -1.22; O -2.40 -0.54 -0.75; O 2.54 0.94 -0.04; O 0.98 -1.89 1.89; O -0.52 2.89 0.03; O 1.40 0.19 -2.59; O 1.93 -2.00 -1.05; O -1.45 1.16 2.41; O -1.25 1.77 -2.18; In -1.70 -0.21 -2.70; O -0.70 -2.18 -2.27; Zn 3.00 -0.40 -1.49"}, "cell's_gap_eV": {"r²SCAN": 1.49, "HSE06": 2.59, "DD-PBE0": 3.56, "HISS": 3.53, "HSE06, relaxed": 2.65}, "calculated_static_permittivity_in_the_correction": 12.5, "charges": [{"charge": "+1", "starting_structures": "33", "it_is": "N bonded to an O", "bonds": ["O–N at 1.581 Å"], "its_anions": [{"atom": "O", "its_metals_(and_how_many_O_each_has)": "In at 2.16 Å (5 O), In at 2.21 Å (5 O), In at 2.28 Å (5 O)", "Bader_charge_e": -0.95}, {"atom": "N", "its_metals_(and_how_many_O_each_has)": "Zn at 2.04 Å (4 O), In at 2.15 Å (5 O), In at 2.48 Å (5 O), In at 2.58 Å (5 O)", "Bader_charge_e": -0.9}], "from_the_chosen_site_Å": 1.26, "film's_change": {"furthest_move": "Zn by 0.86 Å", "move_over_0.5_Å": "1 Zn, 1 In and 2 O", "bonds_made": "1 Zn–O"}, "atoms_within_3.5_Å_xyz": "O -0.79 0.04 -0.08; N 0.79 -0.04 0.08; In -0.24 0.02 -2.29; In -0.89 1.95 1.03; In 1.22 -2.14 0.26; Zn 1.80 0.73 1.67; O -0.05 2.09 -1.85; In -2.50 -1.16 0.44; O 0.50 -2.03 -1.90; In 1.94 1.91 -0.92; O 1.03 2.78 0.75; O -0.16 1.32 2.78; O -0.45 -2.72 1.53; O 2.54 0.32 -2.24; O -2.84 0.49 1.86", "its_own_atoms'_wavenumbers_cm⁻¹": [703, 572, 426, 377, 353, 291], "highest_filled_Kohn–Sham_level,_where_it's_over_the_valence_edge_and_lies_at_the_defect,_from_the_conduction_edge_eV": {"r²SCAN": -1.25, "HSE06": -2.25, "DD-PBE0": -3.2, "HISS": -3.15, "HSE06, relaxed": -2.22}, "formation_energy_eV": {"r²SCAN": 5.54, "HSE06": 5.81, "DD-PBE0": 6.29, "HISS": 6.61, "HSE06, relaxed": 5.84}, "of_which_the_images'_correction_in_r²SCAN_eV": 0.12, "to_add_for_a_free_energy_eV": {"against": "1 bar of N₂ and 0.2 bar of O₂", "100 °C": -0.09}}, {"charge": "0", "starting_structures": "7, of which 1 shared their charge with a band, or had no bond to hold it", "its_anions": [{"atom": "N", "its_metals_(and_how_many_O_each_has)": "Zn at 1.92 Å (3 O), In at 2.15 Å (5 O), In at 2.27 Å (5 O), In at 2.31 Å (4 O)", "Bader_charge_e": -1.22, "spin": 0.62}], "atoms_with_at_least_0.1_of_the_hole's_spin": [{"atom": "N", "its_metals_(and_how_many_O_each_has)": "Zn at 1.92 Å (3 O), In at 2.15 Å (5 O), In at 2.27 Å (5 O), In at 2.31 Å (4 O)", "Bader_charge_e": -1.22, "spin": 0.62, "is_the_defect's_own_atom": true}, {"atom": "O", "its_metals_(and_how_many_O_each_has)": "In at 2.02 Å (4 O), In at 2.10 Å (5 O), In at 2.12 Å (4 O)", "Bader_charge_e": -1.23, "spin": 0.12, "from_the_first_Å": 2.48, "is_the_defect's_own_atom": false}], "from_the_chosen_site_Å": 0.17, "film's_change": {"furthest_move": "Zn by 0.20 Å"}, "atoms_within_3.5_Å_xyz": "N 0.00 0.00 0.00; Zn 1.22 0.23 1.46; In -0.01 -2.15 -0.02; In 0.76 1.81 -1.14; In -1.81 1.31 0.60; O -2.38 -0.35 -0.60; O 2.50 0.98 0.11; O 1.46 0.26 -2.48; O 1.02 -1.85 2.05; O 2.02 -1.99 -0.94; In -1.59 -0.13 -2.54; O -0.49 2.98 0.14; O -0.66 -2.12 -2.15; O -1.23 1.91 -2.14; O -1.40 1.24 2.55; Zn 3.01 -0.34 -1.33", "formation_energy_eV": {"r²SCAN": 4.85, "HSE06": 4.95, "DD-PBE0": 4.98, "HISS": 5.11, "HSE06, relaxed": 4.93}}, {"charge": "−1", "starting_structures": "25", "it_is": "a nitride ion", "its_anions": [{"atom": "N", "its_metals_(and_how_many_O_each_has)": "Zn at 1.94 Å (3 O), In at 2.13 Å (5 O), In at 2.14 Å (5 O), In at 2.26 Å (5 O)", "Bader_charge_e": -1.55}], "from_the_chosen_site_Å": 0.31, "film's_change": {"furthest_move": "O by 0.99 Å", "move_over_0.5_Å": "1 O", "bonds_made": "1 In–O"}, "atoms_within_3.5_Å_xyz": "N 0.00 0.00 0.00; Zn 1.32 0.26 1.40; In 0.24 -2.12 -0.01; In -1.66 1.19 0.63; In 0.95 1.73 -1.10; In -1.28 -0.08 -2.57; O -2.71 0.10 -1.08; O 2.75 1.01 0.13; O -0.30 2.97 0.14; O 1.67 0.18 -2.49; O -0.45 -2.12 -2.13; O 1.23 -1.90 2.05; O -1.14 1.22 2.59; O -0.91 2.01 -2.25; O 2.26 -2.02 -0.93; O -1.31 -2.88 1.31; Zn 3.19 -0.34 -1.26", "its_own_atoms'_wavenumbers_cm⁻¹": [632, 523, 438], "highest_filled_Kohn–Sham_level,_where_it's_over_the_valence_edge_and_lies_at_the_defect,_from_the_conduction_edge_eV": {"r²SCAN": -0.81, "HSE06": -1.67, "DD-PBE0": -2.6, "HISS": -2.43}, "formation_energy_eV": {"r²SCAN": 4.47, "HSE06": 4.37, "DD-PBE0": 4.03, "HISS": 4.4}, "of_which_the_images'_correction_in_r²SCAN_eV": 0.1, "to_add_for_a_free_energy_eV": {"against": "1 bar of N₂ and 0.2 bar of O₂", "100 °C": -0.06}}], "between_the_charges'_forms_in_r²SCAN_Å": {"+1 and 0": 1.2, "+1 and −1": 1.0, "0 and −1": 0.2}, "levels_from_the_conduction_edge_eV": {"(+1/−1)": {"r²SCAN": -0.53, "HSE06": -0.72, "DD-PBE0": -1.13, "HISS": -1.11}, "(+1/0)": {"r²SCAN": -0.69, "HSE06": -0.86, "DD-PBE0": -1.31, "HISS": -1.5, "HSE06, relaxed": -0.91}, "(0/−1)": {"r²SCAN": -0.38, "HSE06": -0.58, "DD-PBE0": -0.95, "HISS": -0.71}}, "those_levels_over_the_valence_edge_eV": {"(+1/−1)": {"r²SCAN": 0.95, "HSE06": 1.87, "DD-PBE0": 2.43, "HISS": 2.42}, "(+1/0)": {"r²SCAN": 0.79, "HSE06": 1.73, "DD-PBE0": 2.25, "HISS": 2.03, "HSE06, relaxed": 1.74}, "(0/−1)": {"r²SCAN": 1.11, "HSE06": 2.0, "DD-PBE0": 2.61, "HISS": 2.82}}, "correlation_energy_U,_the_second_electron's_level_less_the_first's_eV": {"r²SCAN": 0.31, "HSE06": 0.27, "DD-PBE0": 0.36, "HISS": 0.79}, "stablest_of_these_charges_at_the_conduction_edge,_before_any_hop": {"r²SCAN": "−1", "HSE06": "−1", "DD-PBE0": "−1", "HISS": "−1"}, "those_methods_agree_on_it": true, "notes": ["At charge −1, relaxing in HSE06 led to another structure, with a move of 0.7 Å, so that has no value."], "note_on_the_runs": "A run of rough relaxations has up to four, with the time of all and the steps of the longest.", "run_times": ["rough r²SCAN relaxations of a search, in our DFT code, 32 runs (168 atoms): 100 to 1,988 s each on 4 vCPUs (AMD EPYC, Intel Xeon).", "relaxations with a learned potential, and not DFT, 2 runs (168 atoms): 6 to 9 s each on one shared H100.", "r²SCAN relaxation and single point, in our DFT code, 3 runs (168 atoms): 301 to 384 s each on 8 vCPUs (AMD EPYC, Intel Xeon).", "single points in HSE06, DD-PBE0, HISS, with the search for lower states, in our DFT code, 3 runs (168 atoms): 62 to 103 s each on one H100.", "HSE06 relaxation and single point, in our DFT code, 3 runs (168 atoms): 29 to 52 s each on one H100.", "r²SCAN force constants by finite differences, in our DFT code, 3 runs (168 atoms): 196 to 855 s each on 8 vCPUs (AMD EPYC, Intel Xeon).", "the molecule N₂ in each method, with its modes, in our DFT code (2 atoms): 272 s on 8 vCPUs (Intel Xeon).", "the molecule O₂ in each method, in our DFT code (2 atoms): 53 s on one H100.", "rough r²SCAN relaxations of a search, in our DFT code (168 atoms): 8 s on one H200.", "r²SCAN relaxation and single point, in our DFT code (168 atoms): 14 s on one H100.", "single points in HSE06, DD-PBE0, HISS, with the search for lower states, in our DFT code (168 atoms): 48 s on one H200.", "HSE06 relaxation and single point, in our DFT code (168 atoms): 25 s on one H200.", "single points in r²SCAN, HSE06, DD-PBE0, HISS, with the search for lower states, in our DFT code (168 atoms): 119 s on one H200.", "single points in HSE06, with the search for lower states, in our DFT code (168 atoms): 37 s on one H200."]}